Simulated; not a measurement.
{"material": "amorphous SiO₂/largely crystalline HfO₂ with an oxide layer of 50% Yb and 50% Zr, at 3.6×10¹⁴ cations/cm²", "family": "thinner and thicker dipole layers between amorphous silica and largely crystalline hafnia", "design": {"dopant": "Zr", "codopant": "Yb", "share": 50, "cations": 4}, "added_cations_1e14_per_cm2": {"Yb": 1.81, "Zr": 1.81}, "method": "Learned potentials made this structure. NEP89 quenched the two films, and PET-MAD relaxed them, and then, with every mass set to 25 u, melted the middle of the stack at 5000 K, held it at 3200 K for 4.5 ps, cooled it to 1400 K in 9 ps and then to 100 K, and relaxed it. r²SCAN in VASP at 420 eV (PAW, Γ point, dipole correction) then relaxed it for up to 12 steps, towards 0.12 eV/Å. Atoms tagged 0 stayed where the potentials put them, and those tagged 2 moved as one body. A threshold shift is the vacuum step of a blank, which is the same stack with a layer of HfO₂, less this stack's. The learned potential is poor for open 4f shells, so it melted Lu in place of Yb, and only the DFT relaxation tells the two apart. There Yb is trivalent, with its 4f electrons held in the core, so their levels are left out of the gap. Our DFT code has no PAW file of Eu, Gd or Yb with 4f in the core, so VASP calculated these cells. The undoped ones are our DFT code's. The blank's layer has as many cations as this one. What HSE06 adds to the blank is taken from a blank with eight. No cell was tested for whether bonds still join the silica to the hafnia.", "check_against_measurements": "At this dose the method failed its check. With La, Al and Y, mean shifts from the blank were 0.165 V off, where predicting no shift gives 0.166, though the three came out in the measured order. From the stack with no layer, which wasn't the check's zero, they were 0.05 V off. The measured values were interpolated or scaled from other doses, and the other elements and quantities are unchecked at this one. No measured shift was compared for Yb. No measured shift was compared for Zr.", "limits": "There is no silicon channel, gate metal or fixed charge, and the layer was put at the interface by hand. The potentials have no explicit long-range electrostatics. PET-MAD's energies favour large dipoles more than r²SCAN's do, so it probably exaggerates differences between layers. The slab's free faces can set its gap. The melt's height is fixed by an assumed volume for each oxide, which the added thickness mostly repeats.", "note": "This is one small glass. Its step scatters from glass to glass by 0.6 to 1.2 V, depending on the layer, so only the mean of many is a prediction. A state's shares are of its weight inside VASP's PAW spheres, and another division would give other shares.", "zero_of_the_shifts": "The blank only adds HfO₂ to HfO₂, which should shift nothing, yet its vacuum step lies 0.21 ± 0.05 V from that of the stack with no layer, for an unknown cause. So the zero of these shifts is unsure by about that much, and those from the blank were mostly more negative than the measured ones. This layer's mean shift is negative from the blank and positive from the stack with no layer, so the calculation doesn't show which way it moves a threshold.", "threshold_shift_of_all_cells_V": {"mean": -0.121, "standard_error": 0.069, "cells": 128, "mean_from_the_stack_with_no_layer": 0.092}, "r2SCAN": {"vacuum_step_hafnia_less_silica_eV": -1.677, "slab_gap_eV": 4.332, "highest_filled_state_shares": {"Si": 0.01, "O": 0.94, "Hf": 0.0, "Zr": 0.0, "Yb": 0.05}, "lowest_empty_state_shares": {"Si": 0.0, "O": 0.13, "Hf": 0.85, "Zr": 0.01, "Yb": 0.0}, "threshold_shift_V": 0.321, "largest_force_left_eV_per_angstrom": 0.058, "dopants": {"Yb": {"effective_coordination_number": 5.45, "oxygen_bond_angstrom": 2.198, "share_of_its_oxygens_on_Si": 0.33, "share_of_its_oxygens_on_Hf": 0.75}, "Zr": {"effective_coordination_number": 4.58, "oxygen_bond_angstrom": 2.049, "share_of_its_oxygens_on_Si": 0.4, "share_of_its_oxygens_on_Hf": 0.6}}, "Si_O_Si_bridges": 43, "oxygens_on_one_Si": 10, "O_O_bonds": 0}, "structure_from_the_learned_potentials": {"cell_angstrom": [10.5, 10.5, 28.0], "elements": "Si Si O O O O Si Si O Si Si Si O O Si O O O O O Si Si Si O Si Si O O Si Si O Si O O O O O Si Si O O O O O O O O O O O Si O Si O O O Si O O O Si O O O O O O O O Si Si O O O O O O O O Hf Hf O Hf Hf O O Hf O O Hf Hf O O O Hf O O O O O O O Hf O O Hf Hf Hf Hf O O Hf Hf O O O Hf Hf O O O O O O Hf O O Hf Hf O O O O Hf O O Hf O O O Hf O Hf O O O Zr O O Zr O O Yb O Yb", "tags": "01010001011101111101010101100000111011110001101110110101101000011001101012222211222222211221121212121111111222211221222111212212121221111122111111111111111", "positions_angstrom": [[0.085, 1.847, 6.35], [1.131, 8.216, 9.402], [5.733, 1.923, 9.012], [1.562, 3.087, 11.571], [9.48, 2.924, 5.718], [9.494, 8.159, 6.289], [8.336, 3.964, 6.345], [3.816, 0.259, 13.991], [6.788, 7.422, 6.06], [2.977, 2.556, 11.099], [6.808, 1.571, 10.16], [5.442, 2.292, 12.802], [6.843, 3.628, 5.771], [0.705, 3.348, 14.897], [5.192, 7.613, 11.408], [4.054, 7.613, 12.514], [6.283, 8.722, 12.077], [2.816, 0.975, 10.733], [8.656, 5.58, 6.241], [8.874, 8.756, 15.15], [0.212, 9.227, 6.641], [0.03, 3.531, 11.486], [4.4, 2.756, 8.617], [6.953, 6.783, 14.83], [8.275, 7.118, 6.721], [8.842, 7.261, 9.794], [2.625, 10.221, 12.984], [4.267, 8.167, 5.278], [3.259, 9.254, 6.028], [3.869, 7.798, 8.397], [1.657, 8.867, 5.917], [5.261, 3.991, 6.032], [6.106, 6.27, 11.737], [8.359, 5.971, 10.644], [10.372, 4.859, 12.346], [4.216, 2.88, 5.406], [1.784, 9.017, 10.647], [7.506, 9.575, 11.422], [9.771, 0.818, 12.713], [3.53, 3.349, 9.811], [1.594, 2.156, 5.8], [10.28, 0.24, 6.154], [2.362, 7.375, 8.824], [4.769, 7.842, 9.823], [5.167, 0.722, 13.209], [8.092, 7.309, 8.342], [8.331, 1.751, 9.631], [4.024, 2.844, 12.263], [6.507, 2.357, 11.557], [3.715, 9.208, 7.599], [7.684, 6.041, 12.122], [8.473, 8.647, 10.534], [5.203, 6.975, 5.957], [7.807, 4.56, 16.997], [8.313, 3.641, 7.926], [8.39, 0.003, 12.444], [1.928, 10.356, 11.519], [0.012, 2.103, 7.951], [10.454, 7.174, 9.745], [4.516, 6.73, 7.397], [3.172, 1.799, 6.077], [5.078, 5.465, 5.332], [3.427, 1.845, 7.688], [8.519, 7.243, 12.917], [10.055, 3.613, 9.962], [3.462, 0.288, 5.521], [4.916, 3.97, 7.644], [5.791, 3.15, 14.104], [6.673, 0.002, 10.402], [9.313, 2.744, 8.819], [8.49, 7.32, 14.559], [0.502, 9.185, 8.259], [0.237, 1.504, 17.129], [4.222, 4.261, 20.909], [1.745, 2.505, 22.667], [4.554, 6.01, 22.721], [9.804, 2.503, 22.721], [1.746, 6.008, 22.668], [5.522, 2.483, 18.858], [9.363, 5.984, 17.521], [3.111, 9.507, 21.194], [6.994, 9.509, 22.665], [5.699, 7.756, 22.295], [0.448, 4.253, 22.296], [4.222, 0.758, 20.91], [1.694, 7.758, 20.708], [0.447, 7.754, 22.295], [5.299, 7.849, 16.89], [8.4, 3.074, 15.162], [0.45, 0.754, 22.297], [8.362, 9.506, 21.194], [9.386, 6.022, 15.184], [5.485, 5.979, 18.686], [9.474, 0.755, 20.909], [9.618, 4.283, 14.099], [6.944, 7.754, 20.708], [10.405, 0.643, 14.193], [1.745, 9.506, 22.667], [2.8, 9.53, 19.007], [6.996, 6.009, 22.668], [8.065, 5.932, 19.132], [2.607, 0.592, 16.957], [6.602, 4.239, 18.631], [8.093, 2.572, 18.91], [2.789, 4.362, 17.054], [1.428, 7.784, 18.53], [1.555, 4.409, 18.61], [3.111, 6.01, 21.194], [5.697, 0.756, 22.296], [4.553, 9.507, 22.721], [6.992, 2.506, 22.666], [4.12, 9.498, 17.255], [9.124, 9.248, 17.16], [9.805, 6.004, 22.719], [1.694, 4.257, 20.711], [5.488, 9.486, 18.841], [8.361, 2.504, 21.195], [8.362, 6.005, 21.194], [4.551, 2.51, 22.722], [8.024, 9.457, 19.003], [2.502, 2.505, 18.975], [0.226, 9.602, 18.517], [9.472, 4.252, 20.91], [7.985, 7.588, 17.252], [3.112, 2.509, 21.194], [6.944, 0.756, 20.71], [4.633, 5.798, 15.192], [5.696, 4.258, 22.297], [8.98, 2.594, 17.021], [6.942, 4.258, 20.711], [10.329, 4.087, 17.546], [1.694, 0.759, 20.709], [9.473, 7.756, 20.907], [6.573, 7.748, 18.63], [5.397, 4.122, 16.875], [10.499, 7.656, 17.07], [6.665, 0.714, 18.546], [7.743, 4.796, 13.172], [4.223, 7.759, 20.907], [9.804, 9.504, 22.72], [1.485, 0.645, 18.604], [0.336, 6.076, 18.944], [4.064, 6.01, 17.168], [5.29, 0.683, 17.018], [3.204, 1.578, 14.73], [2.835, 6.032, 19.036], [1.261, 1.566, 15.303], [2.806, 7.713, 17.053], [8.148, 0.661, 17.066], [6.467, 4.672, 15.146], [4.132, 9.553, 15.043], [9.632, 2.458, 12.429], [4.072, 2.452, 17.233], [0.392, 0.345, 11.654], [5.035, 7.69, 14.382]]}, "structure_after_r2SCAN": {"cell_angstrom": [10.5, 10.5, 28.0], "elements": "Si Si O O O O Si Si O Si Si Si O O Si O O O O O Si Si Si O Si Si O O Si Si O Si O O O O O Si Si O O O O O O O O O O O Si O Si O O O Si O O O Si O O O O O O O O Si Si O O O O O O O O Hf Hf O Hf Hf O O Hf O O Hf Hf O O O Hf O O O O O O O Hf O O Hf Hf Hf Hf O O Hf Hf O O O Hf Hf O O O O O O Hf O O Hf Hf O O O O Hf O O Hf O O O Hf O Hf O O O Zr O O Zr O O Yb O Yb", "tags": "01010001011101111101010101100000111011110001101110110101101000011001101012222211222222211221121212121111111222211221222111212212121221111122111111111111111", "positions_angstrom": [[0.085, 1.847, 6.35], [1.081, 8.154, 9.376], [5.733, 1.923, 9.012], [1.465, 3.103, 11.58], [9.48, 2.924, 5.718], [9.494, 8.159, 6.289], [8.336, 3.964, 6.345], [3.435, 0.205, 14.033], [6.788, 7.422, 6.06], [2.837, 2.51, 11.034], [6.786, 1.459, 10.124], [5.256, 2.044, 12.8], [6.843, 3.628, 5.771], [0.37, 3.244, 14.842], [5.074, 7.601, 11.366], [3.894, 7.633, 12.431], [6.17, 8.697, 11.962], [2.606, 0.953, 10.601], [8.656, 5.58, 6.241], [8.304, 8.586, 15.136], [0.212, 9.227, 6.641], [-0.07, 3.55, 11.504], [4.4, 2.756, 8.617], [6.436, 6.63, 14.701], [8.275, 7.118, 6.721], [8.814, 7.156, 9.791], [2.313, 10.302, 12.916], [4.267, 8.167, 5.278], [3.259, 9.254, 6.028], [3.869, 7.798, 8.397], [1.657, 8.867, 5.917], [5.261, 3.991, 6.032], [5.91, 6.203, 11.602], [8.245, 5.875, 10.604], [10.182, 4.821, 12.428], [4.216, 2.88, 5.406], [1.618, 8.956, 10.67], [7.415, 9.476, 11.293], [9.562, 0.788, 12.56], [3.498, 3.326, 9.81], [1.594, 2.156, 5.8], [10.28, 0.24, 6.154], [2.362, 7.375, 8.824], [4.729, 7.874, 9.793], [4.877, 0.542, 13.352], [8.092, 7.309, 8.342], [8.311, 1.773, 9.66], [3.875, 2.638, 12.235], [6.364, 2.038, 11.603], [3.715, 9.208, 7.599], [7.453, 5.899, 12.029], [8.487, 8.517, 10.591], [5.203, 6.975, 5.957], [7.156, 4.297, 16.866], [8.313, 3.641, 7.926], [8.191, -0.02, 12.316], [1.703, 10.368, 11.412], [0.012, 2.103, 7.951], [10.425, 7.064, 9.675], [4.516, 6.73, 7.397], [3.172, 1.799, 6.077], [5.078, 5.465, 5.332], [3.427, 1.845, 7.688], [8.217, 7.072, 12.916], [10.02, 3.643, 9.961], [3.462, 0.288, 5.521], [4.916, 3.97, 7.644], [5.557, 2.95, 14.091], [6.705, -0.14, 10.149], [9.313, 2.744, 8.819], [8.004, 7.137, 14.525], [0.502, 9.185, 8.259], [-0.379, 1.313, 17.032], [3.431, 4.051, 20.805], [0.955, 2.295, 22.562], [3.764, 5.8, 22.616], [9.014, 2.293, 22.617], [0.955, 5.798, 22.563], [4.836, 2.285, 18.744], [8.684, 5.767, 17.461], [2.321, 9.297, 21.089], [6.204, 9.299, 22.561], [4.909, 7.546, 22.191], [-0.343, 4.043, 22.192], [3.431, 0.548, 20.806], [0.903, 7.548, 20.604], [-0.344, 7.544, 22.191], [4.643, 7.659, 16.798], [8.145, 2.788, 15.06], [-0.34, 0.544, 22.192], [7.572, 9.296, 21.089], [8.82, 5.815, 15.207], [4.787, 5.767, 18.563], [8.684, 0.545, 20.804], [9.236, 4.123, 14.05], [6.154, 7.544, 20.604], [10.124, 0.48, 14.042], [0.955, 9.296, 22.562], [2.082, 9.316, 18.93], [6.205, 5.799, 22.564], [7.334, 5.693, 19.028], [1.978, 0.373, 16.9], [5.92, 4.016, 18.519], [7.378, 2.374, 18.836], [2.145, 4.171, 16.989], [0.743, 7.572, 18.443], [0.874, 4.207, 18.518], [2.32, 5.8, 21.09], [4.906, 0.546, 22.192], [3.763, 9.296, 22.616], [6.201, 2.296, 22.561], [3.446, 9.299, 17.199], [8.456, 9.051, 17.118], [9.014, 5.794, 22.614], [0.904, 4.047, 20.606], [4.782, 9.273, 18.765], [7.57, 2.294, 21.09], [7.571, 5.795, 21.089], [3.761, 2.3, 22.618], [7.297, 9.24, 18.925], [1.794, 2.3, 18.886], [-0.461, 9.416, 18.424], [8.681, 4.042, 20.806], [7.316, 7.378, 17.188], [2.321, 2.299, 21.089], [6.153, 0.546, 20.605], [4.077, 5.649, 15.1], [4.906, 4.048, 22.193], [8.362, 2.356, 16.94], [6.151, 4.048, 20.606], [9.655, 3.872, 17.496], [0.904, 0.549, 20.604], [8.682, 7.546, 20.802], [5.871, 7.543, 18.528], [4.74, 3.943, 16.764], [9.813, 7.443, 17.038], [5.981, 0.514, 18.46], [7.443, 4.626, 13.047], [3.432, 7.548, 20.803], [9.014, 9.294, 22.616], [0.807, 0.441, 18.507], [-0.351, 5.859, 18.86], [3.392, 5.802, 17.069], [4.647, 0.464, 16.953], [2.837, 1.505, 14.833], [2.125, 5.837, 18.947], [0.796, 1.445, 15.264], [2.152, 7.506, 16.986], [7.501, 0.455, 17.022], [5.888, 4.567, 15.098], [3.56, 9.416, 15.03], [9.469, 2.444, 12.378], [3.435, 2.255, 17.108], [0.174, 0.388, 11.467], [4.533, 7.578, 14.405]]}, "run_times": ["melt and quench of 2 cells with the learned potential PET-MAD, 64 runs (155 atoms): 2,494 to 3,785 s each on 4 vCPUs (AMD EPYC, Intel Xeon).", "r²SCAN relaxation in VASP, 128 runs (155 atoms): 905 to 5,719 s each on 16 vCPUs (AMD EPYC, Intel Xeon).", "HSE06 single point in VASP, 4 runs (155 atoms): 1,157 to 1,692 s each on 16 vCPUs (AMD EPYC, Intel Xeon)."]}